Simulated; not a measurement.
{"formula": "CuZn2AlS4", "space_group": "I-42m", "property": "vacancy", "of": {"defect": "Al vacancy", "ends_as": "Cu on Al's site beside a vacancy of Cu", "charge": 0}, "method": {"name": "r²SCAN supercell, relaxed in a fixed cell", "program": "dft", "known_error": "In 25 pure metals the vacancy's energy was 0.3 eV from the measured one on average and up to 1.1 eV off, and five vacancies other than O's in compounds with a gap were 0.2 to 1.1 eV too low; no alloy or metallic compound was checked, and of magnetic compounds only two oxides, whose O vacancies were 0.3 and 0.9 eV too high."}, "notes": ["It is in a supercell of 64 atoms that repeats every 10.7 Å.", "In the compound the chemical potential of Al is at most its element's, and wherever it is lower, the vacancy costs less by as much.", "This functional tends to spread holes that may really be localised, with a distortion and a deep level, and no starting structure was made to localise a single one.", "Only the neutral defect was calculated, though in a crystal with a gap a charged one may cost less.", "The remaining notes are on the crystal's structure and ground state.", "r²SCAN puts Cu's and Ag's filled d levels too high, so such a compound's gap is typically 0.6 to 1.1 eV too narrow, and can close."], "caution": "Some of these results are doubtful; see the notes after them.", "structure": {"cell": {"a": 5.343, "c": 10.63}, "sites": [["Cu", "2a", 0, 0, 0], ["Zn", "4d", 0, 0.5, 0.25], ["Al", "2b", 0, 0, 0.5], ["S", "8i", 0.2463, 0.2463, 0.3786]], "relaxed_in": "r²SCAN", "starting_structure": "a calculated one, made by putting other elements into a structure from the Materials Project or the Crystallography Open Database and relaxing it with the learned potential PET-OMat"}, "values": {"formation_energy_with_its_atom_put_in_its_element_eV": 4.23, "the_same_with_no_atom_moved_eV": 5.82, "element_as": "fcc Al (space group Fm-3m)", "change_of_net_moment_muB": null}, "ground_state": {"method": "r²SCAN", "program": "dft", "energy_above_hull_meV_per_atom": 1, "magnetic_order": "none"}, "notes_on_the_results": {"notes": ["Relaxing moves the nearest atoms: 4 S by under 0.01 Å on average. One Cu atom moves into the empty site and leaves its own, so the defect is an antisite beside a vacancy of Cu. The distances that shorten by 0.4 Å or more, to under 3.6 Å, are 1 Cu–S from 5.78 to 2.27 Å and 2 Cu–S from 4.40 to 2.28 Å.", "It has no moment in this cell, where both spins share an odd number of electrons equally, though a lone vacancy would have at least one unpaired. A state with 2.6 μB lies 0.06 eV lower in this cell. It was set aside, since it lies higher once each has its estimated correction for band filling. That estimate is rough for such a vacancy, so its moment is unsure. The crystal's gap in r²SCAN is 2.19 eV, and the vacancy leaves 3.0 holes in the valence band or near it. Electrons or holes crowd the band of so small a cell, and an estimate of that, 0.54 eV, has been taken off the energy. Even so, the vacancy's energy can lie 0.5 eV from a lone one's.", "A learned potential (PET-OMat) gave DFT its first guess. It also pushed the atoms around this vacancy to look for other minima, and the lowest that it reached in that way led DFT to a higher form. Three further starting structures for DFT had a new bond between two of the vacancy's anions, or one anion moved into the empty site. Those gave no clearly lower form. The potential also relaxed nearby atoms of other elements into the empty site. Only its lowest result was a further starting structure for DFT, with one Cu moved in from 3.8 Å away. That led to the lowest form. No run began with a new bond between the anions around the site that the Cu left, which might lower the form with the moved Cu. A form with the site still empty could persist behind a barrier, which wasn't calculated. Such a search can miss a still lower form. Also relaxed: the same site from its first guess, 0.96 eV higher (its largest move is Zn's 0.09 Å); the same site from a pushed guess, 1.63 eV higher (its largest move is S's 0.80 Å and its shortest new contact is S–S at 2.13 Å); the same site from a starting structure with bonded anions, 2.40 eV higher (its largest move is S's 0.75 Å and its shortest new contact is S–S at 2.19 Å). Part of that comparison is only on the relaxation's coarser k-points."]}, "run_times": {"this_property": ["The learned potential PET-OMat, relaxations of a supercell with a vacancy (63 atoms, 1 defect position): 27 s on 16 vCPUs (AMD EPYC).", "r²SCAN relaxation in a fixed cell, 10 runs (63 atoms, 9 k-points): from 18 s (5 steps) to 72 s (spin-polarised, 5 steps) on 16 vCPUs (AMD EPYC), summing to 6.9 min.", "r²SCAN single point, 11 runs (63 atoms): from 18 s (16 k-points) to 37 s (9 k-points, spin-polarised) on 16 vCPUs (AMD EPYC), summing to 5.5 min.", "r²SCAN single point, 3 runs: from 7 s (8 atoms, 72 k-points) to 44 s (63 atoms, 9 k-points) on 4 vCPUs (AMD EPYC), summing to 59 s.", "r²SCAN relaxation in a fixed cell, 2 runs (9 k-points, 4 steps): 2.5 min (63 atoms) and 2.5 min (64 atoms) on 4 vCPUs (Intel Xeon).", "r²SCAN relaxation in a fixed cell (63 atoms, 9 k-points, spin-polarised, 3 steps): 2.1 min on 16 vCPUs (Intel Xeon).", "r²SCAN single point, 5 runs (63 atoms): from 83 s (16 k-points) to 4.3 min (9 k-points, spin-polarised) on 4 vCPUs (Intel Xeon), summing to 15 min.", "Together these used 5.4 vCPU-hours.", "Its runs, timed or not, include those on the perfect crystal, but not any shared ones behind its element's energy.", "Besides those, the learned potential PET-OMat, relaxations with an atom of another element moved into the empty site: 6 min on 16 vCPUs (AMD EPYC), for 64 vacancies at once."]}}